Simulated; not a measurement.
{"formula": "La2Au5Al3", "space_group": "Ibam", "property": "electric field gradients and quadrupole couplings", "method": {"name": "r²SCAN", "program": "dft", "known_error": "In our tests on 74 crystals, 83 quadrupole couplings of various elements lay typically 10% from the measured ones, and within 25% four times in five, though small ones can be far off."}, "notes": ["Spin–orbit coupling is left out, which can move the gradients at and beside Au. In our tests it moved some heavy elements' by next to nothing, and Bi's in Bi₂Se₃ by over half."], "caution": "Some of these results are doubtful; see the notes after them.", "values": {"sites": null}, "structure": {"cell": {"a": 10.684, "b": 12.429, "c": 6.383}, "sites": [["La", "8j", 0.2362, 0.1314, 0], ["Au", "4a", 0, 0, 0.25], ["Au", "8g", 0, 0.2605, 0.25], ["Au", "8j", 0.1533, 0.3967, 0], ["Al", "4b", 0.5, 0, 0.25], ["Al", "8j", 0.1138, 0.8703, 0]], "relaxed_in": "r²SCAN", "starting_structure": "a calculated one from the Alexandria database"}, "ground_state": {"method": "r²SCAN", "program": "dft", "energy_above_hull_meV_per_atom": 43, "magnetic_order": "none"}, "notes_on_the_results": {"notes": ["The gradients are for atoms at rest. Vzz is the tensor's principal value of largest size, in 10²¹ V/m², and η its asymmetry. C_Q is the size of eQVzz/h, for ¹⁹⁷Au, which has spin 3/2 and Q = +547 mb (Stone, IAEA, INDC(NDS)-0833, 2021). A site's number counts its element's sites in the structure's order. None is given as a value, since a gradient at Au didn't settle.", "The gradient at Au1 didn't settle, since its Vzz of about −3.88 changes by 1.40 on a coarser mesh of k-points.", "At Au2, Vzz = +6.28 at 74° to its shortest bond (to Al) and η = 0.01, so ¹⁹⁷Au has C_Q = 83.0 MHz and its NQR line at 41.5 MHz. A coarser mesh of k-points changes it by 6%.", "At Au3, Vzz = +13.5 at 71° to its shortest bond (to Al) and η = 0.79, so ¹⁹⁷Au has C_Q = 178 MHz and its NQR line at 97.9 MHz.", "By Löwdin's projections, Au2's d orbitals hold 9.63 electrons, and dxy + dx²−y² − (dxz + dyz)/2 − dz² is −0.04, with z along the axis of Vzz; Au3's d orbitals hold 9.59 electrons, and dxy + dx²−y² − (dxz + dyz)/2 − dz² is −0.03, with z along the axis of Vzz. These counts move charge from anions to cations, so they compare only between sites with like neighbours, and to about 0.03 electron. A positive imbalance makes Vzz more positive, but uneven p orbitals, which aren't counted, often outweigh it.", "Vzz at other sites: La +4.13, Al1 −1.59, Al2 +0.25 (with η = 0.94, so of unsure sign).", "At another element's site that isn't called unsure, a coarser mesh of k-points may change the gradient by up to a quarter, or by 0.04 × 10²¹ V/m² where it is small."]}, "run_times": {"this_property": ["r²SCAN single point with electric field gradients, 2 runs (20 atoms, 800 eV cutoff): 61 s (256 k-points) and 1.9 min (500 k-points) on 16 vCPUs (AMD EPYC).", "r²SCAN single point (20 atoms, 256 k-points): 28 s on 16 vCPUs (AMD EPYC).", "Together these used 54 vCPU-minutes."]}}